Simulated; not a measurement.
{"formula": "RbTlAgI3", "space_group": "P2_1/m", "property": "relaxed structure and formation energy", "method": {"name": "r²SCAN+rVV10", "program": "our DFT code"}, "notes": ["The values with spin–orbit coupling rest on a further run, with no atom moved. All the others leave it out. In our tests on six compounds, our DFT code and VASP differed by 0.01 eV per atom on average in the coupling's effect on the formation energy.", "The hull is built from a list of measured and predicted phases of these elements, in the same method. Most of those were relaxed by a learned potential and then loosely by DFT, which in a few left the potential's cell as it was.", "In our tests the cohesive energies of 22 transition metals missed by 0.4 eV per atom on average, and a compound carries its elements' errors in proportion.", "Without spin–orbit coupling, which lowers free atoms of Tl, Pb, Bi and Po, the cohesive energy is too high.", "A label such as I1 counts that element's sites, in the structure's order.", "The formation energy is relative to bcc Rb, hcp Tl, fcc Ag and solid I₂.", "Our list of phases has no other structure of this formula, so none was compared.", "r²SCAN+rVV10 puts Cu's and Ag's filled d levels too high, so such a compound's gap is typically 1 to 2 eV too narrow, and can close.", "With spin–orbit coupling a gap in r²SCAN+rVV10 is usually too narrow, so it needn't be nearer the real one than the gap without."], "structure": {"cell": {"a": 10.402, "b": 4.608, "c": 10.673, "beta": 97.99}, "sites": [["Rb", "2e", 0.1775, 0.25, 0.1457], ["Tl", "2e", 0.1983, 0.25, 0.6606], ["Ag", "2e", 0.5792, 0.25, 0.5694], ["I", "2e", 0.5085, 0.25, 0.2999], ["I", "2e", 0.8334, 0.25, 0.1109], ["I", "2e", 0.856, 0.25, 0.5984]], "relaxed_in": "r²SCAN+rVV10", "before_relaxation": {"source": "a calculated one from the Alexandria database", "space_group": "P2_1/m", "cell": {"a": 10.789, "b": 4.761, "c": 10.83, "beta": 98.12}, "sites": [["Rb", "2e", 0.1761, 0.25, 0.1471], ["Tl", "2e", 0.1844, 0.25, 0.665], ["Ag", "2e", 0.5811, 0.25, 0.5753], ["I", "2e", 0.5048, 0.25, 0.3054], ["I", "2e", 0.836, 0.25, 0.1096], ["I", "2e", 0.8503, 0.25, 0.5963]]}}, "values": {"formation_energy_eV_per_atom": -0.872, "energy_above_hull_meV_per_atom": 48, "cohesive_energy_eV_per_atom": 2.66, "band_gap_eV": 2.85, "gap_is_direct": false, "least_direct_gap_eV": 2.9, "density_g_per_cm3": 5.1, "volume_Å3_per_atom": 42.22, "magnetic_order": "none", "formation_energy_with_spin_orbit_eV_per_atom": -0.834, "band_gap_with_spin_orbit_eV": 2.61, "least_direct_gap_with_spin_orbit_eV": 2.63, "dimensions_of_bonding": 3, "is_polar": false, "nearest_neighbours_Å": {"Ag–I": 2.85, "Tl–I": 3.4, "Rb–I": 3.55}, "neighbours": {"Rb": "6 I at 3.55 to 3.63 Å [RbI₆ octahedron, angles 79 to 106°]", "Tl": "7 I at 3.40 to 3.80 Å", "Ag": "4 I (1 at 2.85, 1 at 2.87 and 2 at 2.91 Å) and 2 Ag at 3.09 Å [AgI₄ tetrahedron, angles 103 to 115°]", "I1": "3 Ag (1 at 2.87 and 2 at 2.91 Å), 1 Rb at 3.60 Å and 2 Tl at 3.80 Å", "I2": "2 Tl at 3.40 Å and 3 Rb (1 at 3.55 and 2 at 3.57 Å)", "I3": "1 Ag at 2.85 Å, 3 Tl (1 at 3.53 and 2 at 3.58 Å) and 2 Rb at 3.63 Å"}, "lowest_mixture_of_other_formulas": [{"formula": "Rb2AgI3", "space_group": "Pnma", "share_of_atoms": 0.5, "formation_energy_eV_per_atom": -1.249, "structure_is_from": "the Materials Project"}, {"formula": "Tl2AgI3", "space_group": "R-3", "share_of_atoms": 0.5, "formation_energy_eV_per_atom": -0.59, "structure_is_from": "the Materials Project"}], "energy_above_that_mixture_meV_per_atom": 48}, "notes_on_the_results": {"notes": ["DFT reaches this structure both by itself and after a learned potential has taken the relaxation's first steps. No distortion of lower symmetry was looked for, except any that an order of spins or orbitals brings, so the crystal may be unstable against one.", "Through its 7 I, Tl shares faces with 2 Tl, edges with 2 Tl and 3 Ag, and corners with 3 Ag. Through its 4 I, Ag shares edges with 3 Tl and 2 Ag, and corners with 3 Tl and 2 Ag (Ag–I–Ag 105°). That count leaves out Rb.", "No moments survive from a start with parallel spins.", "The band gap is indirect, from a point near k = (0.21, 0.16, 0.01) to the zone-boundary point k = (0.5, 0, −0.5). The least direct gap lies at the zone-boundary point k = (0.5, 0, −0.5). Here k is in the reciprocal axes of the conventional cell."], "on_the_method": {"known_error": "On compounds with a large volume per atom in our tests, it missed measured formation enthalpies by 0.06 eV per atom and volumes by 1.7% on average. Its competing phases and elements may have used any of our builds. Put on one zero, their energies agreed within 0.13 meV per atom in nine of ten, but about one magnetic run in fifty ended in another state."}}, "run_times": {"relaxation_and_ground_state": ["The learned potential PET-MAD, first guess at the structure, which DFT may not use (12 atoms): 10 s on 4 vCPUs (Intel Xeon).", "Our DFT code, r²SCAN+rVV10 single point, 3 runs (12 atoms): from 13 s (12 k-points) to 36 s (24 k-points, spin-polarised) on 4 vCPUs (Intel Xeon), summing to 84 s.", "Our DFT code, r²SCAN+rVV10 relaxation, 3 runs (12 atoms): from 11 s (72 k-points, 2 steps) to 19 s (24 k-points, 8 steps) on 16 vCPUs (Intel Xeon), summing to 43 s.", "Our DFT code, r²SCAN+rVV10 single point with band energies, 2 runs (12 atoms, 24 k-points): 17 s (bands at 39 k-points) and 32 s (bands at 73 k-points) on 16 vCPUs (Intel Xeon).", "Our DFT code, r²SCAN+rVV10 single point with band energies (12 atoms, 24 k-points, bands at 15 k-points): 27 s on 4 vCPUs (Intel Xeon).", "Our DFT code, r²SCAN+rVV10+SOC single point with band energies, 2 runs (12 atoms, 12 k-points): 19 s (bands at 14 k-points) and 25 s (with a search for the band edges over many further k-points) on 16 vCPUs (Intel Xeon).", "Together these used 44 vCPU-minutes."]}}